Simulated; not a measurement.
{"material": "amorphous Si₅₉H₃₂N₉ at 2.355 g/cm³", "family": "covalent amorphous films", "design": {"base": "Si", "second": "H", "second_percent": 32, "third": "N", "third_percent": 9, "fourth": null, "fourth_percent": 0, "packing": 105}, "nominal_atomic_percent": {"H": 32.0, "N": 9.0, "Si": 59.0}, "method": "One cell of this glass, which learned potentials quenched from the melt and DFT then relaxed. One cell's values scatter about the glass's. Springs hindered gas molecules from forming while it was hot, and where there is Si they also hinder any O from bonding to C or H. The density is an input. So fast a quench leaves far more dangling bonds than a real film has, and the composition may really crystallise or unmix. VASP then calculated the cells in r²SCAN+rVV10 at one k-point, without spin. A cell counts as relaxed if no force is over 0.15 eV/Å. A learned potential proposes how the ions follow a strain or a field, and directions in which it slides are pinned. That can leave one cell's modulus a fifth too high. The moduli are Voigt's averages, an upper bound. Neighbours are counted within 0.4 Å of the sum of their covalent radii but not across four-membered rings, and their means are over the atoms other than hydrogen. The mean bond length averages each kind of bond's median, and leaves out bonds to hydrogen. The formation energy is from the elements' crystals and molecules, whose runs had their own cutoff and k-meshes, with no correction. The electrons' responses are plain r²SCAN's. The spectrum is of independent electrons on a finer mesh, with the empty bands raised by HSE06's shift. The index is at 633 nm, from ε∞ in a finite field, with that spectrum's dispersion. A defect's absorption can pull a cell's index below √ε∞.", "check_against_measurements": {"summary": "Against measurements on deposited films, at their measured densities, this method's mean error, and its root-mean-square error in a change, were: Young's modulus 15% high and 31% (9 cases, and 4 with no value); index 31% high and 76% (10 cases, and 7 with no value); dielectric constant κ 4% low and 23% (13 cases, and 1 with no value). Over amorphous materials of all sorts, they were 1% high and 2% for 50 bond lengths, and 1% high and 13% for 53 coordination numbers. The index did no better than predicting no change. No formation energy or thermal conductivity was compared.", "properties": {"Young's modulus": {"bar": "missed, with an error in a change of 31%, against a bar of 22% and 143% for predicting no change", "least_change_taken_as_resolved": "37%"}, "dielectric constant κ": {"bar": "missed, with an error in a change of 23%, against a bar of 15% and 40% for predicting no change", "least_change_taken_as_resolved": "27%"}, "mean bond length": {"bar": "missed, with an error in a change of 2.7% among films, against a bar of 2% and 22% for predicting no change", "least_change_taken_as_resolved": "4%"}, "mean coordination number": {"bar": "missed, with an error in a change of 13% (15% among films), against a bar of 10% and 69% for predicting no change", "least_change_taken_as_resolved": "17%"}}, "failed": {"refractive index": "an error in a change of 76%, against a bar of 3.5% and 18% for predicting no change"}}, "atoms_in_the_cell": {"H": 42, "N": 12, "Si": 77}, "density_g_per_cm3": 2.355, "youngs_modulus_gpa": 109.775, "mean_coordination": 3.854, "mean_bond_length_angstrom": 2.182, "formation_energy_ev_per_atom": 0.054, "pressure_gpa": 6.819, "bulk_modulus_gpa": 84.385, "shear_modulus_gpa": 42.775, "failures": [], "structure_from_the_learned_potential": {"cubic_cell_side_angstrom": 11.872, "positions_angstrom": {"H": [[9.113, 6.051, 6.064], [5.25, 5.735, 2.767], [11.237, 8.351, 7.429], [6.704, 7.208, 2.799], [7.514, 9.929, 9.914], [8.316, 3.262, 1.084], [9.375, 3.277, 10.162], [11.564, 2.434, 0.54], [8.702, 11.533, 10.815], [7.564, 6.772, 7.921], [3.72, 3.149, 9.868], [11.871, 1.157, 6.221], [11.204, 4.541, 6.637], [4.566, 6.541, 8.652], [8.077, 9.907, 3.76], [7.415, 11.705, 8.138], [8.057, 7.791, 10.075], [11.434, 2.951, 5.201], [9.128, 1.149, 4.819], [1.013, 9.453, 7.784], [6.112, 6.696, 10.469], [0.37, 1.623, 2.544], [2.172, 2.419, 5.878], [11.172, 0.516, 3.862], [3.177, 9.25, 7.207], [6.138, 10.219, 4.161], [1.166, 3.83, 4.217], [7.731, 5.684, 9.657], [10.446, 6.311, 7.873], [7.769, 6.845, 4.374], [7.626, 4.685, 11.789], [10.555, 11.39, 5.887], [7.41, 2.338, 11.505], [8.483, 1.067, 0.6], [3.627, 8.449, 9.432], [1.674, 1.276, 7.635], [11.443, 6.593, 5.691], [4.563, 8.039, 6.605], [5.008, 8.796, 2.336], [7.749, 1.865, 9.334], [9.992, 2.28, 3.426], [2.839, 0.847, 9.435]], "N": [[4.516, 10.832, 9.874], [10.574, 2.424, 0.782], [5.343, 10.608, 6.562], [8.108, 10.856, 5.92], [6.392, 0.76, 4.74], [6.021, 8.717, 8.668], [8.804, 8.984, 7.868], [9.631, 8.472, 5.123], [11.275, 4.473, 2.643], [8.61, 3.813, 1.9], [5.11, 8.79, 11.522], [6.937, 8.495, 6.03]], "Si": [[6.727, 0.988, 8.751], [3.11, 11.315, 8.995], [5.357, 4.291, 2.44], [5.821, 2.236, 5.432], [7.615, 8.022, 8.695], [7.336, 3.339, 3.124], [1.372, 7.939, 1.148], [5.605, 8.986, 7.026], [1.094, 7.999, 10.716], [10.132, 5.75, 11.06], [4.657, 9.755, 1.042], [6.802, 3.627, 11.101], [8.487, 9.21, 6.199], [5.607, 0.138, 10.529], [9.332, 6.783, 4.802], [10.997, 9.113, 4.192], [6.275, 7.393, 4.885], [2.673, 9.942, 3.955], [5.485, 7.095, 11.747], [0.518, 2.597, 10.112], [0.892, 4.371, 1.684], [1.934, 6.3, 7.761], [9.867, 1.003, 0.058], [2.391, 3.605, 5.006], [11.096, 11.108, 0.884], [6.915, 0.901, 3.068], [1.243, 8.401, 4.848], [1.361, 11.232, 0.125], [11.2, 8.002, 2.178], [4.006, 11.661, 6.878], [3.647, 5.66, 11.766], [10.242, 3.153, 2.281], [2.527, 0.005, 5.123], [1.627, 2.168, 1.955], [5.001, 1.803, 7.481], [1.897, 8.519, 7.061], [4.843, 9.162, 9.862], [9.552, 1.82, 7.687], [7.468, 10.749, 11.129], [7.362, 3.939, 5.407], [10.127, 4.267, 9.293], [2.412, 6.037, 1.85], [1.441, 2.914, 8.048], [4.313, 1.475, 0.038], [11.515, 11.091, 8.728], [7.95, 9.462, 1.06], [5.564, 5.418, 5.848], [10.398, 5.991, 2.845], [10.719, 11.169, 3.161], [3.285, 1.065, 3.17], [8.423, 10.946, 2.783], [8.543, 3.843, 7.448], [10.685, 7.915, 10.465], [0.891, 0.074, 6.839], [2.448, 9.896, 1.637], [3.209, 5.498, 5.895], [2.004, 1.495, 11.655], [0.348, 4.659, 11.227], [4.255, 2.974, 3.914], [4.407, 8.382, 3.881], [6.483, 11.045, 5.339], [7.051, 4.525, 9.045], [7.209, 7.239, 1.387], [11.618, 5.97, 7.046], [3.694, 3.452, 8.403], [5.112, 5.276, 8.102], [11.434, 2.79, 6.675], [10.577, 1.144, 9.679], [10.113, 9.086, 0.463], [1.978, 5.965, 10.107], [9.261, 0.25, 5.994], [8.842, 5.579, 1.212], [4.999, 0.155, 1.84], [4.808, 3.718, 0.283], [10.404, 9.043, 8.457], [2.737, 6.773, 4.019], [1.375, 10.172, 9.966]]}}, "structure_relaxed_by_dft": {"cubic_cell_side_angstrom": 11.872, "positions_angstrom": {"H": [[9.181, 5.923, 5.957], [5.304, 5.761, 2.779], [11.255, 8.459, 7.288], [6.717, 7.336, 2.824], [7.831, 10.116, 9.804], [8.307, 3.27, 1.135], [9.483, 3.35, 10.043], [11.409, 2.822, 0.299], [8.67, 11.743, 10.957], [7.469, 6.772, 8.063], [3.809, 3.094, 9.92], [0.023, 1.118, 6.096], [11.246, 4.716, 6.24], [4.592, 6.5, 8.776], [7.956, 9.925, 3.708], [7.342, 11.659, 8.091], [8.17, 7.844, 10.135], [11.246, 2.898, 5.314], [9.054, 1.123, 4.881], [1.105, 9.328, 7.874], [6.167, 6.731, 10.483], [0.353, 1.523, 2.452], [2.275, 2.15, 5.931], [11.137, 0.495, 3.897], [3.119, 9.35, 6.913], [6.031, 10.139, 4.202], [1.067, 3.514, 4.309], [7.85, 5.627, 9.736], [10.391, 6.383, 7.712], [7.704, 6.704, 4.35], [7.74, 4.652, 11.766], [10.487, 11.321, 5.917], [7.465, 2.297, 11.546], [8.577, 1.112, 0.738], [3.699, 8.494, 9.373], [1.728, 1.071, 7.608], [11.415, 6.889, 5.577], [4.504, 8.001, 7.12], [5.347, 8.946, 2.22], [7.761, 1.816, 9.282], [10.016, 2.242, 3.39], [2.825, 0.9, 9.421]], "N": [[4.491, 10.878, 9.942], [10.57, 2.489, 0.768], [5.302, 10.571, 6.61], [8.047, 10.79, 5.915], [6.345, 0.707, 4.745], [6.14, 8.873, 8.783], [8.827, 8.898, 7.824], [9.501, 8.428, 5.025], [11.286, 4.493, 2.641], [8.596, 3.854, 1.936], [5.139, 8.834, 11.544], [6.863, 8.412, 6.081]], "Si": [[6.702, 0.968, 8.71], [3.106, 11.36, 9.035], [5.352, 4.299, 2.499], [5.778, 2.203, 5.425], [7.649, 8.052, 8.77], [7.342, 3.356, 3.189], [1.403, 7.953, 1.146], [5.591, 8.96, 7.143], [1.149, 8.012, 10.715], [10.186, 5.725, 10.961], [4.745, 9.764, 1.115], [6.869, 3.588, 11.11], [8.413, 9.134, 6.175], [5.63, 0.175, 10.532], [9.238, 6.72, 4.711], [10.911, 9.093, 4.183], [6.086, 7.387, 4.914], [2.546, 9.893, 3.908], [5.529, 7.141, 11.759], [0.591, 2.675, 10.037], [0.918, 4.364, 1.7], [1.811, 6.086, 7.731], [9.915, 1.042, 0.072], [2.299, 3.392, 5.116], [11.148, 11.129, 0.891], [6.904, 0.904, 3.078], [1.124, 8.373, 4.877], [1.415, 11.249, 0.122], [11.221, 8.033, 2.142], [3.955, 11.616, 6.894], [3.706, 5.691, 11.804], [10.243, 3.178, 2.277], [2.528, 11.813, 5.087], [1.6, 2.127, 1.906], [4.95, 1.783, 7.475], [1.961, 8.433, 7.058], [4.879, 9.221, 9.903], [9.529, 1.752, 7.712], [7.524, 10.791, 11.072], [7.301, 3.93, 5.462], [10.272, 4.297, 9.114], [2.428, 6.042, 1.873], [1.307, 3.621, 8.063], [4.33, 1.535, 0.034], [11.514, 11.08, 8.728], [8.035, 9.463, 0.977], [5.476, 5.409, 5.924], [10.399, 6.013, 2.779], [10.697, 11.157, 3.166], [3.266, 1.075, 3.149], [8.399, 10.943, 2.746], [8.57, 3.825, 7.452], [10.752, 7.905, 10.4], [0.916, 0.071, 6.845], [2.518, 9.895, 1.611], [3.11, 5.343, 5.876], [2.03, 1.523, 11.592], [0.414, 4.703, 11.267], [4.202, 2.982, 3.945], [4.134, 8.301, 4.336], [6.416, 10.984, 5.35], [7.097, 4.523, 9.071], [7.231, 7.281, 1.406], [11.535, 6.056, 6.826], [3.676, 3.407, 8.455], [5.115, 5.234, 8.207], [11.489, 2.592, 6.753], [10.636, 1.191, 9.679], [10.186, 9.108, 0.388], [2.05, 5.988, 10.132], [9.194, 0.187, 6.026], [8.845, 5.609, 1.13], [4.998, 0.194, 1.82], [4.885, 3.751, 0.314], [10.435, 9.037, 8.382], [2.563, 6.666, 4.083], [1.389, 10.18, 9.955]]}}, "run_times": ["melt and quenches on learned NEPs in LAMMPS, and an anneal on PET-MAD-S 1.6, 6 runs (128 to 132 atoms): 3,412 to 3,638 s each on 4 vCPUs (Intel Xeon).", "r²SCAN+rVV10 relaxation in VASP, 6 runs (128 to 132 atoms): 912 to 2,831 s each on 16 vCPUs (AMD EPYC, Intel Xeon).", "r²SCAN response to a field in VASP, 4 runs (128 to 132 atoms): 1,464 to 3,493 s each on 16 vCPUs (AMD EPYC).", "r²SCAN+rVV10 force constants in VASP, 4 runs (128 to 132 atoms): 523 to 1,881 s each on 16 vCPUs (AMD EPYC, Intel Xeon).", "r²SCAN+rVV10 elastic constants in VASP, 6 runs (128 to 132 atoms): 985 to 2,118 s each on 16 vCPUs (AMD EPYC, Intel Xeon).", "HSE06 levels in VASP, 4 runs (128 to 132 atoms): 97 to 185 s each on 16 vCPUs (AMD EPYC, Intel Xeon).", "r²SCAN optical spectrum in VASP, 4 runs (128 to 132 atoms): 594 to 781 s each on 16 vCPUs (AMD EPYC, Intel Xeon)."]}